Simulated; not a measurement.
{"formula": "ZnIn7", "space_group": "Fm-3m", "property": "plasma frequency and Fermi velocity", "method": {"name": "r²SCAN", "program": "The DFT code and BoltzTraP2 26.3.1", "known_error": "In our tests on 28 metals, its plasma frequencies missed the measured ones by 13% in the median and were mostly too high, most of all in the magnets Fe and FeSn, at 1.7 and 2.6 times the measured."}, "notes": ["BoltzTraP2 interpolated the bands from 1661 irreducible k-points. The sums over the Fermi surface are at 300 K, without spin–orbit coupling. The plasma frequency is Drude's, unscreened. All electrons are taken to have one mean free path λ, which isn't calculated. Correlations that make electrons heavier are left out."], "structure": {"cell": {"a": 9.283}, "sites": [["Zn", "4a", 0, 0, 0], ["In", "4b", 0.5, 0.5, 0.5], ["In", "24d", 0, 0.25, 0.25]], "relaxed_in": "r²SCAN", "starting_structure": "a calculated one from the Alexandria database"}, "values": {"plasma_frequency_eV": 9.42, "rms_fermi_velocity_1e5_m_per_s": 15.3, "resistivity_times_mean_free_path_1e-16_ohm_m2": 8.76}, "ground_state": {"method": "r²SCAN", "program": "dft", "energy_above_hull_meV_per_atom": 76, "magnetic_order": "none"}, "notes_on_the_results": {"notes": ["On their own k-mesh, these sums have 0.36 states per eV and atom at the Fermi level."]}, "run_times": {"this_property": ["r²SCAN single point with band energies, 3 runs (8 atoms, 6×6×6 k-mesh): from 4 s (bands at 20 k-points) to 7 s (bands at 104 k-points) on 4 vCPUs (AMD EPYC), summing to 16 s.", "r²SCAN single point with band energies, 8 runs (8 atoms, 6×6×6 k-mesh): from 5 s (bands at 249 k-points) to 39 s (bands at 320 k-points) on 16 vCPUs, summing to 2.3 min.", "BoltzTraP2, band interpolation and Boltzmann transport, 6 runs (8 atoms, 7 bands): from 15 s (20 irreducible k-points) to 46 s (1,661 irreducible k-points) on 4 vCPUs (Intel Xeon), summing to 2.1 min.", "Together these used 46 vCPU-minutes."]}}